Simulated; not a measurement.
{"formula": "RbCl", "space_group": "Fm-3m", "property": "sound speeds, the Debye temperature, and rough estimates of the thermal conductivity", "method": {"name": "Christoffel's equation for sound, starting from the crystal as relaxed in optB86b-vdW", "program": "VASP 6.6.1", "run_in": "optB86b-vdW", "by_quantity": ["Debye temperature, longitudinal speed of sound, transverse speed of sound: optB86b-vdW, from the elastic constants"], "in_general": "The elastic constants, from strained cells in the ground state's own method, give the speeds and the Debye temperature. Cahill's model gives the conductivity of a glass, and Slack's formula a rough one for the crystal, with no scattering calculated and the anharmonicity guessed from Poisson's ratio. In our test on 51 measured crystals, with r²SCAN's elastic constants, Slack's was typically off by a factor of 2.6, either way. The ground state's own program gives the stresses. Our own scripts fit the elastic constants to them, and apply the published formulas."}, "values": {"longitudinal_sound_speed_of_a_polycrystal_in_km/s": 3.19, "shear_sound_speed_of_a_polycrystal_in_km/s": 1.72, "Debye_mean_of_the_sound_speeds_in_km/s": 1.8, "highest_sound_speed_in_any_direction_in_km/s": 3.95, "lowest_sound_speed_in_any_direction_in_km/s": 1.23, "acoustic_impedance_of_a_polycrystal_in_MRayl": 9.1, "Debye_temperature_from_the_elastic_constants_in_K": 163, "least_lattice_thermal_conductivity_at_300_K_by_Cahill's_model_in_W/(m_K)": 0.34, "lattice_thermal_conductivity_at_300_K_by_Slack's_formula_in_W/(m_K)": 1.9}, "structure": {"cell": {"a": 6.557}, "sites": [["Rb", "4a", 0, 0, 0], ["Cl", "4b", 0.5, 0.5, 0.5]], "relaxed_in": "optB86b-vdW", "starting_structure": "a measured one from the Crystallography Open Database"}, "notes_on_the_results": {"notes": ["Sound, from the elastic constants by VASP's optB86b-vdW: in a polycrystal 3.19 km/s lengthwise and 1.72 in shear, from a bulk modulus of 17.6 GPa, a shear modulus of 8.5 GPa and a density of 2.85 g/cm³. Its acoustic impedance is 9.1 MRayl.", "The three waves' speeds in km/s are 3.95, 1.23 and 1.23 along a. Over all directions they range from 1.23 to 3.95.", "Debye temperature: 163 K, from a mean speed of 1.80 km/s, which is over the single crystal's directions and weights the slowest waves most.", "Cahill's model gives 0.34 W/(m K) at 300 K for the conductivity that its lattice would have as a glass, which is roughly the least that it could have.", "Slack's formula gives 1.9 W/(m K) at 300 K, for 2 atoms in the primitive cell and a Grüneisen parameter of 1.73, which is only guessed from Poisson's ratio, 0.29. No scattering of phonons was calculated."]}, "run_times": {"this_calculation": ["The learned potential PET-OMat, finite-difference Hessian to precondition DFT's relaxation, 2 runs (2 atoms): 1 s each on 4 vCPUs (AMD EPYC).", "VASP, optB86b-vdW relaxation in a fixed cell for the elastic constants, 2 runs (2 atoms, 7×7×7 k-mesh, 1 step): 23 to 24 s each on 16 vCPUs.", "Together these used 13 vCPU-minutes."]}}